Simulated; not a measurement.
{"series": "Loss of an alkene from NiPr2 in M(NMe2)3(NiPr2), in the gas", "what_changes": "the central atom, M", "about": "These values are gathered from the members' own records, and the series may have further members that aren't given here. A pair of members is compared in the methods that have both. The methods disagree on it if two put it in opposite orders, each by more than any stated margin, and it's otherwise too close to tell if one is within that margin. Signs are counted likewise. A percentage is null where the mean size is within the margin. Agreement between methods doesn't show that they're right.", "quantities": [{"quantity": "the reaction's enthalpy at 298 K, in kJ/mol", "methods_and_checks": ["Single points, in Gaussian bases, on PBE0-D3(BJ) structures, with shared vibrational and spin–orbit terms. CCSD(T) is in a triple-zeta basis, with MP2's correction to quadruple zeta. A member may never have been made. The check that follows covers only the members that are marked as within it. On 16 measured enthalpies of reductive elimination (of H2, CH4, SiH4 or a halogen, mostly from groups 13 and 14), ωB97M-V is off by a mean of 11 kJ/mol (3.7%), and passes the marks that were set beforehand."], "members": [{"member": "Ti(NMe2)3(NiPr2)", "ωB97M-V": 70.9, "PBE0-D3(BJ)": 78.5, "r²SCAN-D4": 69.3, "ωB97M(2)": 75.4}, {"member": "Zr(NMe2)3(NiPr2)", "ωB97M-V": 73.8, "PBE0-D3(BJ)": 82.7, "r²SCAN-D4": 73.7, "ωB97M(2)": 77.7}, {"member": "Hf(NMe2)3(NiPr2)", "ωB97M-V": 71.9, "PBE0-D3(BJ)": 80.0, "r²SCAN-D4": 69.7, "ωB97M(2)": 76.7}, {"member": "Si(NMe2)3(NiPr2)", "ωB97M-V": 50.3, "PBE0-D3(BJ)": 55.8, "r²SCAN-D4": 45.6, "ωB97M(2)": 50.5, "CCSD(T)": 47.4}], "agreement": {"margin": 4.0, "all methods": {"on_each_member's_sign": {"agree": 4, "disagree": 0}, "on_each_pair's_order": {"agree": 3, "disagree": 0, "too_close_to_tell": 3}}, "PBE0-D3(BJ) against ωB97M-V": {"on_each_member's_sign": {"agree": 4, "disagree": 0}, "on_each_pair's_order": {"agree": 3, "disagree": 0, "too_close_to_tell": 3}, "mean_difference": 7.52, "mean_absolute_difference_as_percent_of_the_mean_size": 11.3, "mean_absolute_difference_in_changes_between_members_as_percent_of_their_mean_size": 15.0}, "r²SCAN-D4 against ωB97M-V": {"on_each_member's_sign": {"agree": 4, "disagree": 0}, "on_each_pair's_order": {"agree": 3, "disagree": 0, "too_close_to_tell": 3}, "mean_difference": -2.15, "mean_absolute_difference_as_percent_of_the_mean_size": 3.2, "mean_absolute_difference_in_changes_between_members_as_percent_of_their_mean_size": 20.1}, "ωB97M(2) against ωB97M-V": {"on_each_member's_sign": {"agree": 4, "disagree": 0}, "on_each_pair's_order": {"agree": 3, "disagree": 0, "too_close_to_tell": 3}, "mean_difference": 3.35, "mean_absolute_difference_as_percent_of_the_mean_size": 5.0, "mean_absolute_difference_in_changes_between_members_as_percent_of_their_mean_size": 20.1}}}, {"quantity": "the saddle point's enthalpy over the separate reactants at 298 K, in kJ/mol", "methods_and_checks": ["Single points, in Gaussian bases, on PBE0-D3(BJ) structures, with shared vibrational and spin–orbit terms. CCSD(T) is in a triple-zeta basis, with MP2's correction to quadruple zeta. A member may never have been made. The check that follows covers only the members that are marked as within it. A check on 9 measured activation energies (of β-hydride elimination from alkyls of B, Al and Ga, and of the decay of SiH4, Si2H6 and GeH4) missed its marks, as only 5 gave a saddle in PBE0. With ωB97M-V added for such saddles, 9 of the same cases give one, and ωB97M-V is off by a mean of 10 kJ/mol (6.3%), and most on Si2H6, whose saddle lies under its products. Its changes between like molecules are 83% off, and too few are clear for a verdict."], "members": [{"member": "Ti(NMe2)3(NiPr2)", "ωB97M-V": 281.4, "PBE0-D3(BJ)": 272.6, "r²SCAN-D4": 264.2, "ωB97M(2)": 282.2}, {"member": "Zr(NMe2)3(NiPr2)", "ωB97M-V": 275.9, "PBE0-D3(BJ)": 267.6, "r²SCAN-D4": 264.9, "ωB97M(2)": 277.4}, {"member": "Hf(NMe2)3(NiPr2)", "ωB97M-V": 281.1, "PBE0-D3(BJ)": 273.1, "r²SCAN-D4": 270.2, "ωB97M(2)": 283.7}, {"member": "Si(NMe2)3(NiPr2)", "ωB97M-V": 289.9, "PBE0-D3(BJ)": 285.7, "r²SCAN-D4": 280.3, "ωB97M(2)": 291.9, "CCSD(T)": 291.2}], "agreement": {"margin": 4.0, "all methods": {"on_each_member's_sign": {"agree": 4, "disagree": 0}, "on_each_pair's_order": {"agree": 4, "disagree": 0, "too_close_to_tell": 2}}, "PBE0-D3(BJ) against ωB97M-V": {"on_each_member's_sign": {"agree": 4, "disagree": 0}, "on_each_pair's_order": {"agree": 5, "disagree": 0, "too_close_to_tell": 1}, "mean_difference": -7.32, "mean_absolute_difference_as_percent_of_the_mean_size": 2.6, "mean_absolute_difference_in_changes_between_members_as_percent_of_their_mean_size": 33.3}, "r²SCAN-D4 against ωB97M-V": {"on_each_member's_sign": {"agree": 4, "disagree": 0}, "on_each_pair's_order": {"agree": 4, "disagree": 0, "too_close_to_tell": 2}, "mean_difference": -12.2, "mean_absolute_difference_as_percent_of_the_mean_size": 4.3, "mean_absolute_difference_in_changes_between_members_as_percent_of_their_mean_size": 54.1}, "ωB97M(2) against ωB97M-V": {"on_each_member's_sign": {"agree": 4, "disagree": 0}, "on_each_pair's_order": {"agree": 5, "disagree": 0, "too_close_to_tell": 1}, "mean_difference": 1.72, "mean_absolute_difference_as_percent_of_the_mean_size": 0.6, "mean_absolute_difference_in_changes_between_members_as_percent_of_their_mean_size": 13.9}}}]}